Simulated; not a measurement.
{"material": "amorphous Hf₂In₂O₇ on GaN", "family": "amorphous insulators on GaN and silicon carbide", "design": {"channel": "GaN", "host": "In", "guest": "Hf", "share": 0.5, "nitrogen": 0}, "what": "one periodic stack of amorphous Hf₂In₂O₇ and GaN(0001), with two interfaces", "formula": "Ga120Hf20In20H18N120O79", "method": "Quenched from the melt with the learned potential PET-MAD, and partly relaxed in r²SCAN with the channel's inner planes held. The barriers use this stack's line-up, HSE06 edges for the channel, and dielectric-dependent PBE0 edges for the vibrating glass. The channel is two mirrored halves, whose backs are capped with hydrogen and face each other across a gap.", "check_against_measurements": {"summary": "Barriers for holes were compared with 18 photoemission values from three groups, mostly of simple oxides on GaN. A change of insulator within one group's values was 0.63 eV off, against 1.03 eV for predicting no change, but among the metal oxides alone it was hardly better than predicting no change. Barriers for electrons failed the same check (1.6 eV off, no better than no change), and oxynitrides, the interface's own dipole and the other properties are unchecked.", "properties": {"barrier for holes": {"bar": "missed, with an error in a change of 0.63 eV, where 0.5 was allowed and predicting no change gives 1.03", "least_change_taken_as_resolved": "0.65 eV"}}, "failed": {"barrier for electrons": "an error in a change of 1.63 eV, against a bar of 0.50 and 1.60 for predicting no change"}}, "known_limit": "Against 12 measured cases on GaN and SiC, ten of this method's conduction edges were within about 0.8 eV, as often high as low. MgO's was about 3 eV too low, and that of an oxide of Al and Ti 1.5 eV too high. So a change in the barrier for electrons between insulators was no better than predicting none.", "caveats": ["By our own rule, a cell is partly crystallised if its cations' strongest Bragg peak is over half a perfect crystal's. Glassy ones have 0.15 to 0.4 of it, and some lie between.", "The hybrid's gaps of these glasses can miss those of real films by about 2 eV either way. Silica's is 9.9 eV against a measured 8.9 (Afanas'ev and Stesmans, 2000), and MgO's barriers on GaN are 2.3 eV for holes and 0.1 for electrons, against a measured 1.2 and 2.8 (Supardan and colleagues, 2019)."], "against_photoemission": "This very pair wasn't compared. In the check's HfO₂ on GaN, the barrier for holes is 0.31 eV above the median of 2 series of measurements (whose values span 1.3 eV). This design may miss by another amount.", "quench_ps": 13.8, "partly_crystallised": false, "strongest_bragg_peak_of_the_cations": 0.277, "barriers_ev": {"electrons": -0.249, "holes": 1.342}, "r2scan_gap_at_one_k_point_ev": 2.045, "largest_force_left_ev_angstrom": 0.084, "structure_from_learned_potential": {"lattice_angstrom": [[9.567, 5.524, 0.0], [-9.567, 5.524, 0.0], [0.0, 0.0, 46.457]], "sites_fractional": [["Ga", 0.0005, 0.5012, 0.6042], ["Ga", 0.1665, 0.8351, 0.6061], ["Ga", 0.0002, 0.9986, 0.6029], ["Ga", 0.1686, 0.3373, 0.6024], ["Ga", 0.3331, 0.667, 0.6052], ["Ga", 0.3347, 0.1678, 0.6036], ["Ga", 0.502, 0.5018, 0.6032], ["Ga", 0.6658, 0.8335, 0.6033], ["Ga", 0.4992, 0.0005, 0.6041], ["Ga", 0.6682, 0.3359, 0.6045], ["Ga", 0.8351, 0.6675, 0.6042], ["Ga", 0.831, 0.1684, 0.6027], ["N", 0.1682, 0.6694, 0.5911], ["N", 0.3327, 0.9994, 0.5904], ["N", 0.1675, 0.1679, 0.5901], ["N", 0.3359, 0.5033, 0.59], ["N", 0.4987, 0.834, 0.5902], ["N", 0.5019, 0.3351, 0.5898], ["N", 0.6693, 0.6682, 0.5898], ["N", 0.8328, 0.0008, 0.59], ["N", 0.664, 0.1678, 0.5902], ["N", 0.8328, 0.5011, 0.5899], ["N", 0.0005, 0.8325, 0.5902], ["N", 0.9994, 0.3346, 0.5895], ["Ga", 0.1671, 0.6675, 0.5489], ["Ga", 0.333, 0.9994, 0.5485], ["Ga", 0.1671, 0.1668, 0.5481], ["Ga", 0.334, 0.5011, 0.5481], ["Ga", 0.4995, 0.8332, 0.5483], ["Ga", 0.5005, 0.3335, 0.5481], ["Ga", 0.6674, 0.6668, 0.5481], ["Ga", 0.8331, 0.9999, 0.548], ["Ga", 0.6658, 0.1668, 0.5481], ["Ga", 0.8331, 0.5001, 0.5483], ["Ga", 0.0003, 0.8327, 0.5483], ["Ga", 0.9998, 0.3339, 0.5479], ["N", 0.0, 0.5, 0.5343], ["N", 0.1667, 0.8333, 0.5343], ["N", 0.0, 0.0, 0.5343], ["N", 0.1667, 0.3333, 0.5343], ["N", 0.3333, 0.6667, 0.5343], ["N", 0.3333, 0.1667, 0.5343], ["N", 0.5, 0.5, 0.5343], ["N", 0.6667, 0.8333, 0.5343], ["N", 0.5, 0.0, 0.5343], ["N", 0.6667, 0.3333, 0.5343], ["N", 0.8333, 0.6667, 0.5343], ["N", 0.8333, 0.1667, 0.5343], ["Ga", 0.0, 0.5, 0.4921], ["Ga", 0.1667, 0.8333, 0.4921], ["Ga", 0.0, 0.0, 0.4921], ["Ga", 0.1667, 0.3333, 0.4921], ["Ga", 0.3333, 0.6667, 0.4921], ["Ga", 0.3333, 0.1667, 0.4921], ["Ga", 0.5, 0.5, 0.4921], ["Ga", 0.6667, 0.8333, 0.4921], ["Ga", 0.5, 0.0, 0.4921], ["Ga", 0.6667, 0.3333, 0.4921], ["Ga", 0.8333, 0.6667, 0.4921], ["Ga", 0.8333, 0.1667, 0.4921], ["N", 0.1667, 0.6667, 0.4784], ["N", 0.3333, 1.0, 0.4784], ["N", 0.1667, 0.1667, 0.4784], ["N", 0.3333, 0.5, 0.4784], ["N", 0.5, 0.8333, 0.4784], ["N", 0.5, 0.3333, 0.4784], ["N", 0.6667, 0.6667, 0.4784], ["N", 0.8333, 1.0, 0.4784], ["N", 0.6667, 0.1667, 0.4784], ["N", 0.8333, 0.5, 0.4784], ["N", 0.0, 0.8333, 0.4784], ["N", 1.0, 0.3333, 0.4784], ["Ga", 0.1667, 0.6667, 0.4362], ["Ga", 0.3333, 1.0, 0.4362], ["Ga", 0.1667, 0.1667, 0.4362], ["Ga", 0.3333, 0.5, 0.4362], ["Ga", 0.5, 0.8333, 0.4362], ["Ga", 0.5, 0.3333, 0.4362], ["Ga", 0.6667, 0.6667, 0.4362], ["Ga", 0.8333, 1.0, 0.4362], ["Ga", 0.6667, 0.1667, 0.4362], ["Ga", 0.8333, 0.5, 0.4362], ["Ga", 0.0, 0.8333, 0.4362], ["Ga", 1.0, 0.3333, 0.4362], ["N", 0.0, 0.5, 0.4225], ["N", 0.1667, 0.8333, 0.4225], ["N", 0.0, 0.0, 0.4225], ["N", 0.1667, 0.3333, 0.4225], ["N", 0.3333, 0.6667, 0.4225], ["N", 0.3333, 0.1667, 0.4225], ["N", 0.5, 0.5, 0.4225], ["N", 0.6667, 0.8333, 0.4225], ["N", 0.5, 0.0, 0.4225], ["N", 0.6667, 0.3333, 0.4225], ["N", 0.8333, 0.6667, 0.4225], ["N", 0.8333, 0.1667, 0.4225], ["Ga", 0.0, 0.5, 0.3803], ["Ga", 0.1667, 0.8333, 0.3803], ["Ga", 0.0, 0.0, 0.3803], ["Ga", 0.1667, 0.3333, 0.3803], ["Ga", 0.3333, 0.6667, 0.3803], ["Ga", 0.3333, 0.1667, 0.3803], ["Ga", 0.5, 0.5, 0.3803], ["Ga", 0.6667, 0.8333, 0.3803], ["Ga", 0.5, 0.0, 0.3803], ["Ga", 0.6667, 0.3333, 0.3803], ["Ga", 0.8333, 0.6667, 0.3803], ["Ga", 0.8333, 0.1667, 0.3803], ["N", 0.1667, 0.6667, 0.3665], ["N", 0.3333, 1.0, 0.3665], ["N", 0.1667, 0.1667, 0.3665], ["N", 0.3333, 0.5, 0.3665], ["N", 0.5, 0.8333, 0.3665], ["N", 0.5, 0.3333, 0.3665], ["N", 0.6667, 0.6667, 0.3665], ["N", 0.8333, 1.0, 0.3665], ["N", 0.6667, 0.1667, 0.3665], ["N", 0.8333, 0.5, 0.3665], ["N", 0.0, 0.8333, 0.3665], ["N", 1.0, 0.3333, 0.3665], ["H", 0.3333, 1.0, 0.3446], ["H", 0.1667, 0.1667, 0.3446], ["H", 0.3333, 0.5, 0.3446], ["H", 0.5, 0.8333, 0.3446], ["H", 0.6667, 0.6667, 0.3446], ["H", 0.6667, 0.1667, 0.3446], ["H", 0.8333, 0.5, 0.3446], ["H", 0.0, 0.8333, 0.3446], ["H", 1.0, 0.3333, 0.3446], ["Ga", 0.9979, 0.5002, 0.9976], ["Ga", 0.1638, 0.8322, 0.0], ["Ga", 0.0001, 0.9991, 0.0023], ["Ga", 0.1616, 0.3365, 0.0031], ["Ga", 0.3305, 0.6687, 0.001], ["Ga", 0.3281, 0.1687, 0.9974], ["Ga", 0.4929, 0.4993, 0.9987], ["Ga", 0.6638, 0.835, 0.999], ["Ga", 0.4984, 0.0027, 0.0003], ["Ga", 0.6636, 0.3356, 0.9992], ["Ga", 0.8322, 0.6675, 0.9996], ["Ga", 0.8299, 0.1721, 0.0015], ["N", 0.162, 0.6655, 0.0135], ["N", 0.3293, 0.0021, 0.0129], ["N", 0.1634, 0.1671, 0.0146], ["N", 0.3325, 0.5039, 0.0151], ["N", 0.5006, 0.8371, 0.0141], ["N", 0.4967, 0.3345, 0.0125], ["N", 0.6639, 0.6673, 0.0122], ["N", 0.831, 0.0016, 0.0132], ["N", 0.6626, 0.1701, 0.0141], ["N", 0.8309, 0.5007, 0.0132], ["N", 0.9978, 0.8314, 0.0145], ["N", 0.9936, 0.3366, 0.0148], ["Ga", 0.1655, 0.6659, 0.0555], ["Ga", 0.3327, 0.0007, 0.0552], ["Ga", 0.1671, 0.1667, 0.0561], ["Ga", 0.3342, 0.5011, 0.0563], ["Ga", 0.5005, 0.834, 0.0558], ["Ga", 0.4995, 0.3334, 0.0549], ["Ga", 0.6662, 0.6665, 0.055], ["Ga", 0.8326, 0.9999, 0.0557], ["Ga", 0.6659, 0.1674, 0.0559], ["Ga", 0.8334, 0.4998, 0.0552], ["Ga", 0.9998, 0.8324, 0.0562], ["Ga", 0.999, 0.3344, 0.0562], ["N", 0.0, 0.5, 0.0697], ["N", 0.1667, 0.8333, 0.0697], ["N", 0.0, 0.0, 0.0697], ["N", 0.1667, 0.3333, 0.0697], ["N", 0.3333, 0.6667, 0.0697], ["N", 0.3333, 0.1667, 0.0697], ["N", 0.5, 0.5, 0.0697], ["N", 0.6667, 0.8333, 0.0697], ["N", 0.5, 0.0, 0.0697], ["N", 0.6667, 0.3333, 0.0697], ["N", 0.8333, 0.6667, 0.0697], ["N", 0.8333, 0.1667, 0.0697], ["Ga", 0.0, 0.5, 0.1118], ["Ga", 0.1667, 0.8333, 0.1118], ["Ga", 0.0, 0.0, 0.1118], ["Ga", 0.1667, 0.3333, 0.1118], ["Ga", 0.3333, 0.6667, 0.1118], ["Ga", 0.3333, 0.1667, 0.1118], ["Ga", 0.5, 0.5, 0.1118], ["Ga", 0.6667, 0.8333, 0.1118], ["Ga", 0.5, 0.0, 0.1118], ["Ga", 0.6667, 0.3333, 0.1118], ["Ga", 0.8333, 0.6667, 0.1118], ["Ga", 0.8333, 0.1667, 0.1118], ["N", 0.1667, 0.6667, 0.1256], ["N", 0.3333, 1.0, 0.1256], ["N", 0.1667, 0.1667, 0.1256], ["N", 0.3333, 0.5, 0.1256], ["N", 0.5, 0.8333, 0.1256], ["N", 0.5, 0.3333, 0.1256], ["N", 0.6667, 0.6667, 0.1256], ["N", 0.8333, 1.0, 0.1256], ["N", 0.6667, 0.1667, 0.1256], ["N", 0.8333, 0.5, 0.1256], ["N", 0.0, 0.8333, 0.1256], ["N", 1.0, 0.3333, 0.1256], ["Ga", 0.1667, 0.6667, 0.1677], ["Ga", 0.3333, 1.0, 0.1677], ["Ga", 0.1667, 0.1667, 0.1677], ["Ga", 0.3333, 0.5, 0.1677], ["Ga", 0.5, 0.8333, 0.1677], ["Ga", 0.5, 0.3333, 0.1677], ["Ga", 0.6667, 0.6667, 0.1677], ["Ga", 0.8333, 1.0, 0.1677], ["Ga", 0.6667, 0.1667, 0.1677], ["Ga", 0.8333, 0.5, 0.1677], ["Ga", 0.0, 0.8333, 0.1677], ["Ga", 1.0, 0.3333, 0.1677], ["N", 0.0, 0.5, 0.1815], ["N", 0.1667, 0.8333, 0.1815], ["N", 0.0, 0.0, 0.1815], ["N", 0.1667, 0.3333, 0.1815], ["N", 0.3333, 0.6667, 0.1815], ["N", 0.3333, 0.1667, 0.1815], ["N", 0.5, 0.5, 0.1815], ["N", 0.6667, 0.8333, 0.1815], ["N", 0.5, 0.0, 0.1815], ["N", 0.6667, 0.3333, 0.1815], ["N", 0.8333, 0.6667, 0.1815], ["N", 0.8333, 0.1667, 0.1815], ["Ga", 0.0, 0.5, 0.2236], ["Ga", 0.1667, 0.8333, 0.2236], ["Ga", 0.0, 0.0, 0.2236], ["Ga", 0.1667, 0.3333, 0.2236], ["Ga", 0.3333, 0.6667, 0.2236], ["Ga", 0.3333, 0.1667, 0.2236], ["Ga", 0.5, 0.5, 0.2236], ["Ga", 0.6667, 0.8333, 0.2236], ["Ga", 0.5, 0.0, 0.2236], ["Ga", 0.6667, 0.3333, 0.2236], ["Ga", 0.8333, 0.6667, 0.2236], ["Ga", 0.8333, 0.1667, 0.2236], ["N", 0.1667, 0.6667, 0.2374], ["N", 0.3333, 1.0, 0.2374], ["N", 0.1667, 0.1667, 0.2374], ["N", 0.3333, 0.5, 0.2374], ["N", 0.5, 0.8333, 0.2374], ["N", 0.5, 0.3333, 0.2374], ["N", 0.6667, 0.6667, 0.2374], ["N", 0.8333, 1.0, 0.2374], ["N", 0.6667, 0.1667, 0.2374], ["N", 0.8333, 0.5, 0.2374], ["N", 0.0, 0.8333, 0.2374], ["N", 1.0, 0.3333, 0.2374], ["H", 0.3333, 1.0, 0.2594], ["H", 0.1667, 0.1667, 0.2594], ["H", 0.3333, 0.5, 0.2594], ["H", 0.5, 0.8333, 0.2594], ["H", 0.6667, 0.6667, 0.2594], ["H", 0.6667, 0.1667, 0.2594], ["H", 0.8333, 0.5, 0.2594], ["H", 0.0, 0.8333, 0.2594], ["H", 1.0, 0.3333, 0.2594], ["O", 0.339, 0.3438, 0.6884], ["Hf", 0.4939, 0.285, 0.7661], ["In", 0.8042, 0.7744, 0.791], ["O", 0.9958, 0.9981, 0.6425], ["O", 0.8151, 0.8363, 0.691], ["O", 0.2341, 0.825, 0.7477], ["O", 0.4476, 0.4025, 0.7418], ["O", 0.098, 0.5623, 0.8134], ["O", 0.3595, 0.2926, 0.8986], ["O", 0.8431, 0.3407, 0.695], ["O", 0.6396, 0.8049, 0.6425], ["In", 0.2207, 0.209, 0.7213], ["O", 0.4295, 0.3095, 0.8058], ["In", 0.5092, 0.6054, 0.7522], ["O", 0.9304, 0.2194, 0.8616], ["O", 0.0238, 0.5047, 0.8763], ["O", 0.6764, 0.3465, 0.9586], ["O", 0.8399, 0.1262, 0.7416], ["O", 0.1753, 0.936, 0.9086], ["In", 0.3318, 0.8851, 0.935], ["Hf", 0.7579, 0.9193, 0.7249], ["O", 0.6885, 0.4409, 0.7805], ["O", 0.6062, 0.7105, 0.8968], ["O", 0.3551, 0.8481, 0.6944], ["Hf", 0.7821, 0.7289, 0.8753], ["In", 0.6381, 0.4831, 0.8225], ["O", 0.1641, 0.8592, 0.6453], ["In", 0.2441, 0.1434, 0.8203], ["O", 0.3378, 0.5642, 0.8466], ["In", 0.1381, 0.4439, 0.7843], ["O", 0.155, 0.3577, 0.9652], ["O", 0.9603, 0.7339, 0.7777], ["O", 0.0543, 0.1777, 0.9209], ["In", 0.4629, 0.7105, 0.8126], ["O", 0.2871, 0.814, 0.8539], ["O", 0.8339, 0.67, 0.645], ["Hf", 0.6665, 0.6688, 0.6692], ["In", 0.6467, 0.1667, 0.9329], ["O", 0.6685, 0.8416, 0.9573], ["O", 0.99, 0.6754, 0.6948], ["O", 0.5356, 0.1293, 0.7588], ["O", 0.4361, 0.8819, 0.7967], ["O", 0.0459, 0.2154, 0.7007], ["O", 0.1205, 0.2937, 0.7537], ["Hf", 0.9683, 0.1113, 0.7733], ["O", 0.3495, 0.7073, 0.9623], ["O", 0.614, 0.5219, 0.8649], ["O", 0.9592, 0.2319, 0.8052], ["O", 0.7607, 0.3431, 0.9037], ["In", 0.1102, 0.918, 0.7563], ["O", 0.9773, 0.967, 0.9623], ["Hf", 0.4971, 0.3342, 0.6696], ["O", 0.587, 0.6292, 0.7994], ["In", 0.907, 0.531, 0.7903], ["In", 0.4616, 0.9868, 0.8356], ["O", 0.9868, 0.4541, 0.7573], ["O", 0.7441, 0.0555, 0.9087], ["O", 0.155, 0.5015, 0.7052], ["In", 0.9956, 0.1666, 0.6594], ["O", 0.3091, 0.1926, 0.9592], ["O", 0.9806, 0.5047, 0.958], ["Hf", 0.185, 0.6151, 0.8522], ["In", 0.1688, 0.6922, 0.7121], ["In", 0.0061, 0.8593, 0.673], ["O", 0.1537, 0.1192, 0.8613], ["O", 0.5552, 0.8456, 0.7419], ["O", 0.285, 0.1277, 0.7551], ["O", 0.1544, 0.8334, 0.9598], ["O", 0.3407, 0.667, 0.6452], ["O", 0.9844, 0.5099, 0.6426], ["O", 0.8491, 0.6683, 0.9592], ["O", 0.6775, 0.3418, 0.645], ["O", 0.9607, 0.9742, 0.7424], ["O", 0.8125, 0.1606, 0.9616], ["O", 0.6788, 0.151, 0.8425], ["Hf", 0.2628, 0.3205, 0.9385], ["O", 0.3255, 0.5064, 0.914], ["Hf", 0.9726, 0.3239, 0.7238], ["O", 0.0775, 0.0306, 0.7951], ["O", 0.3748, 0.1048, 0.8462], ["Hf", 0.8395, 0.3459, 0.8647], ["Hf", 0.3214, 0.1047, 0.8879], ["O", 0.8833, 0.6661, 0.9044], ["In", 0.4283, 0.494, 0.8789], ["O", 0.4699, 0.0733, 0.9043], ["Hf", 0.499, 0.8298, 0.6701], ["Hf", 0.4446, 0.9277, 0.7555], ["In", 0.2881, 0.4916, 0.6726], ["Hf", 0.8348, 0.5, 0.9358], ["O", 0.1609, 0.3444, 0.6418], ["O", 0.8088, 0.4444, 0.8323], ["O", 0.8968, 0.9098, 0.9076], ["In", 0.5941, 0.8911, 0.8856], ["O", 0.3645, 0.1778, 0.6424], ["O", 0.5136, 0.4993, 0.643], ["O", 0.7891, 0.9589, 0.7946], ["O", 0.4986, 0.0201, 0.9609], ["O", 0.5001, 0.6631, 0.691], ["In", 0.327, 0.0053, 0.6715], ["Hf", 0.9911, 0.0984, 0.8822], ["Hf", 0.0011, 0.8364, 0.9341], ["O", 0.6718, 0.5032, 0.6876], ["O", 0.462, 0.5054, 0.9594], ["Hf", 0.4726, 0.6724, 0.9377], ["O", 0.1712, 0.0063, 0.6996], ["O", 0.5027, 0.9921, 0.6447], ["In", 0.6772, 0.1639, 0.6718], ["O", 0.8187, 0.7115, 0.8342], ["O", 0.3419, 0.5968, 0.776], ["O", 0.4196, 0.7934, 0.9103], ["O", 0.6697, 0.9846, 0.6915], ["O", 0.5082, 0.1774, 0.6905], ["Hf", 0.8469, 0.0225, 0.9421], ["O", 0.7174, 0.7427, 0.7474], ["Hf", 0.8559, 0.5069, 0.6707], ["O", 0.5814, 0.8821, 0.8414], ["O", 0.8245, 0.1657, 0.6423], ["O", 0.8287, 0.9432, 0.8583], ["Hf", 0.7984, 0.07, 0.8305]]}, "structure_after_r2scan": {"lattice_angstrom": [[9.567, 5.524, 0.0], [-9.567, 5.524, 0.0], [0.0, 0.0, 46.457]], "sites_fractional": [["Ga", 0.0028, 0.5, 0.6042], ["Ga", 0.1696, 0.834, 0.6056], ["Ga", 0.0029, 0.9976, 0.6026], ["Ga", 0.1716, 0.3371, 0.6025], ["Ga", 0.3355, 0.6663, 0.6057], ["Ga", 0.3377, 0.1673, 0.6038], ["Ga", 0.5039, 0.5, 0.6035], ["Ga", 0.6683, 0.8323, 0.6033], ["Ga", 0.5017, 0.999, 0.6041], ["Ga", 0.6704, 0.3347, 0.6046], ["Ga", 0.8378, 0.6663, 0.6037], ["Ga", 0.8333, 0.1676, 0.6023], ["N", 0.1707, 0.668, 0.5912], ["N", 0.3357, 0.9991, 0.5905], ["N", 0.1704, 0.1675, 0.5902], ["N", 0.3388, 0.5033, 0.5903], ["N", 0.5011, 0.8327, 0.5905], ["N", 0.5043, 0.3344, 0.59], ["N", 0.6711, 0.6668, 0.5901], ["N", 0.835, 0.9996, 0.59], ["N", 0.666, 0.1667, 0.5903], ["N", 0.8352, 0.4998, 0.59], ["N", 0.0033, 0.8317, 0.5901], ["N", 0.0022, 0.3338, 0.5896], ["Ga", 0.1676, 0.6672, 0.5489], ["Ga", 0.3334, 0.9995, 0.5485], ["Ga", 0.1675, 0.167, 0.5481], ["Ga", 0.3344, 0.5012, 0.5482], ["Ga", 0.4996, 0.833, 0.5484], ["Ga", 0.5009, 0.3335, 0.5482], ["Ga", 0.6675, 0.6666, 0.5481], ["Ga", 0.8334, 0.9998, 0.548], ["Ga", 0.666, 0.1668, 0.5481], ["Ga", 0.8334, 0.4999, 0.5482], ["Ga", 0.0007, 0.8327, 0.5481], ["Ga", 0.0003, 0.3339, 0.5479], ["N", 0.0, 0.5, 0.5343], ["N", 0.1667, 0.8333, 0.5343], ["N", 0.0, 0.0, 0.5343], ["N", 0.1667, 0.3333, 0.5343], ["N", 0.3333, 0.6667, 0.5343], ["N", 0.3333, 0.1667, 0.5343], ["N", 0.5, 0.5, 0.5343], ["N", 0.6667, 0.8333, 0.5343], ["N", 0.5, 0.0, 0.5343], ["N", 0.6667, 0.3333, 0.5343], ["N", 0.8333, 0.6667, 0.5343], ["N", 0.8333, 0.1667, 0.5343], ["Ga", 0.0, 0.5, 0.4921], ["Ga", 0.1667, 0.8333, 0.4921], ["Ga", 0.0, 0.0, 0.4921], ["Ga", 0.1667, 0.3333, 0.4921], ["Ga", 0.3333, 0.6667, 0.4921], ["Ga", 0.3333, 0.1667, 0.4921], ["Ga", 0.5, 0.5, 0.4921], ["Ga", 0.6667, 0.8333, 0.4921], ["Ga", 0.5, 0.0, 0.4921], ["Ga", 0.6667, 0.3333, 0.4921], ["Ga", 0.8333, 0.6667, 0.4921], ["Ga", 0.8333, 0.1667, 0.4921], ["N", 0.1667, 0.6667, 0.4784], ["N", 0.3333, 1.0, 0.4784], ["N", 0.1667, 0.1667, 0.4784], ["N", 0.3333, 0.5, 0.4784], ["N", 0.5, 0.8333, 0.4784], ["N", 0.5, 0.3333, 0.4784], ["N", 0.6667, 0.6667, 0.4784], ["N", 0.8333, 1.0, 0.4784], ["N", 0.6667, 0.1667, 0.4784], ["N", 0.8333, 0.5, 0.4784], ["N", 0.0, 0.8333, 0.4784], ["N", 1.0, 0.3333, 0.4784], ["Ga", 0.1667, 0.6667, 0.4362], ["Ga", 0.3333, 1.0, 0.4362], ["Ga", 0.1667, 0.1667, 0.4362], ["Ga", 0.3333, 0.5, 0.4362], ["Ga", 0.5, 0.8333, 0.4362], ["Ga", 0.5, 0.3333, 0.4362], ["Ga", 0.6667, 0.6667, 0.4362], ["Ga", 0.8333, 1.0, 0.4362], ["Ga", 0.6667, 0.1667, 0.4362], ["Ga", 0.8333, 0.5, 0.4362], ["Ga", 0.0, 0.8333, 0.4362], ["Ga", 1.0, 0.3333, 0.4362], ["N", 0.0, 0.5, 0.4225], ["N", 0.1667, 0.8333, 0.4225], ["N", 0.0, 0.0, 0.4225], ["N", 0.1667, 0.3333, 0.4225], ["N", 0.3333, 0.6667, 0.4225], ["N", 0.3333, 0.1667, 0.4225], ["N", 0.5, 0.5, 0.4225], ["N", 0.6667, 0.8333, 0.4225], ["N", 0.5, 0.0, 0.4225], ["N", 0.6667, 0.3333, 0.4225], ["N", 0.8333, 0.6667, 0.4225], ["N", 0.8333, 0.1667, 0.4225], ["Ga", 0.0, 0.5, 0.3803], ["Ga", 0.1667, 0.8333, 0.3803], ["Ga", 0.0, 0.0, 0.3803], ["Ga", 0.1667, 0.3333, 0.3803], ["Ga", 0.3333, 0.6667, 0.3803], ["Ga", 0.3333, 0.1667, 0.3803], ["Ga", 0.5, 0.5, 0.3803], ["Ga", 0.6667, 0.8333, 0.3803], ["Ga", 0.5, 0.0, 0.3803], ["Ga", 0.6667, 0.3333, 0.3803], ["Ga", 0.8333, 0.6667, 0.3803], ["Ga", 0.8333, 0.1667, 0.3803], ["N", 0.1667, 0.6667, 0.3665], ["N", 0.3333, 1.0, 0.3665], ["N", 0.1667, 0.1667, 0.3665], ["N", 0.3333, 0.5, 0.3665], ["N", 0.5, 0.8333, 0.3665], ["N", 0.5, 0.3333, 0.3665], ["N", 0.6667, 0.6667, 0.3665], ["N", 0.8333, 1.0, 0.3665], ["N", 0.6667, 0.1667, 0.3665], ["N", 0.8333, 0.5, 0.3665], ["N", 0.0, 0.8333, 0.3665], ["N", 1.0, 0.3333, 0.3665], ["H", 0.3333, 1.0, 0.3446], ["H", 0.1667, 0.1667, 0.3446], ["H", 0.3333, 0.5, 0.3446], ["H", 0.5, 0.8333, 0.3446], ["H", 0.6667, 0.6667, 0.3446], ["H", 0.6667, 0.1667, 0.3446], ["H", 0.8333, 0.5, 0.3446], ["H", 0.0, 0.8333, 0.3446], ["H", 1.0, 0.3333, 0.3446], ["Ga", 0.9987, 0.4992, 0.9979], ["Ga", 0.1637, 0.831, 0.0009], ["Ga", 0.9992, 0.9975, 0.0018], ["Ga", 0.1633, 0.3354, 0.0027], ["Ga", 0.3317, 0.6667, 0.0013], ["Ga", 0.3285, 0.1669, 0.9981], ["Ga", 0.4938, 0.498, 0.9989], ["Ga", 0.6631, 0.832, 0.9993], ["Ga", 0.4988, 0.0017, 0.0001], ["Ga", 0.6641, 0.3337, 0.9989], ["Ga", 0.8328, 0.6657, 0.9997], ["Ga", 0.8308, 0.1693, 0.0007], ["N", 0.1633, 0.6643, 0.0136], ["N", 0.3304, 0.0007, 0.0131], ["N", 0.1629, 0.1653, 0.0145], ["N", 0.3335, 0.5024, 0.0152], ["N", 0.5011, 0.8363, 0.014], ["N", 0.4977, 0.3332, 0.0126], ["N", 0.6648, 0.6657, 0.0124], ["N", 0.8305, 0.9994, 0.0132], ["N", 0.6641, 0.1686, 0.0137], ["N", 0.8314, 0.499, 0.0132], ["N", 0.9977, 0.8306, 0.0145], ["N", 0.9944, 0.3345, 0.0144], ["Ga", 0.1657, 0.6657, 0.0557], ["Ga", 0.3331, 0.0006, 0.0554], ["Ga", 0.1668, 0.1665, 0.0561], ["Ga", 0.3342, 0.5008, 0.0564], ["Ga", 0.5006, 0.8341, 0.0558], ["Ga", 0.4998, 0.3334, 0.055], ["Ga", 0.6663, 0.6663, 0.0551], ["Ga", 0.8326, 0.9998, 0.0557], ["Ga", 0.6662, 0.1673, 0.0557], ["Ga", 0.8333, 0.4996, 0.0552], ["Ga", 0.9996, 0.8325, 0.0562], ["Ga", 0.999, 0.3341, 0.056], ["N", 0.0, 0.5, 0.0697], ["N", 0.1667, 0.8333, 0.0697], ["N", 0.0, 0.0, 0.0697], ["N", 0.1667, 0.3333, 0.0697], ["N", 0.3333, 0.6667, 0.0697], ["N", 0.3333, 0.1667, 0.0697], ["N", 0.5, 0.5, 0.0697], ["N", 0.6667, 0.8333, 0.0697], ["N", 0.5, 0.0, 0.0697], ["N", 0.6667, 0.3333, 0.0697], ["N", 0.8333, 0.6667, 0.0697], ["N", 0.8333, 0.1667, 0.0697], ["Ga", 0.0, 0.5, 0.1118], ["Ga", 0.1667, 0.8333, 0.1118], ["Ga", 0.0, 0.0, 0.1118], ["Ga", 0.1667, 0.3333, 0.1118], ["Ga", 0.3333, 0.6667, 0.1118], ["Ga", 0.3333, 0.1667, 0.1118], ["Ga", 0.5, 0.5, 0.1118], ["Ga", 0.6667, 0.8333, 0.1118], ["Ga", 0.5, 0.0, 0.1118], ["Ga", 0.6667, 0.3333, 0.1118], ["Ga", 0.8333, 0.6667, 0.1118], ["Ga", 0.8333, 0.1667, 0.1118], ["N", 0.1667, 0.6667, 0.1256], ["N", 0.3333, 1.0, 0.1256], ["N", 0.1667, 0.1667, 0.1256], ["N", 0.3333, 0.5, 0.1256], ["N", 0.5, 0.8333, 0.1256], ["N", 0.5, 0.3333, 0.1256], ["N", 0.6667, 0.6667, 0.1256], ["N", 0.8333, 1.0, 0.1256], ["N", 0.6667, 0.1667, 0.1256], ["N", 0.8333, 0.5, 0.1256], ["N", 0.0, 0.8333, 0.1256], ["N", 1.0, 0.3333, 0.1256], ["Ga", 0.1667, 0.6667, 0.1677], ["Ga", 0.3333, 1.0, 0.1677], ["Ga", 0.1667, 0.1667, 0.1677], ["Ga", 0.3333, 0.5, 0.1677], ["Ga", 0.5, 0.8333, 0.1677], ["Ga", 0.5, 0.3333, 0.1677], ["Ga", 0.6667, 0.6667, 0.1677], ["Ga", 0.8333, 1.0, 0.1677], ["Ga", 0.6667, 0.1667, 0.1677], ["Ga", 0.8333, 0.5, 0.1677], ["Ga", 0.0, 0.8333, 0.1677], ["Ga", 1.0, 0.3333, 0.1677], ["N", 0.0, 0.5, 0.1815], ["N", 0.1667, 0.8333, 0.1815], ["N", 0.0, 0.0, 0.1815], ["N", 0.1667, 0.3333, 0.1815], ["N", 0.3333, 0.6667, 0.1815], ["N", 0.3333, 0.1667, 0.1815], ["N", 0.5, 0.5, 0.1815], ["N", 0.6667, 0.8333, 0.1815], ["N", 0.5, 0.0, 0.1815], ["N", 0.6667, 0.3333, 0.1815], ["N", 0.8333, 0.6667, 0.1815], ["N", 0.8333, 0.1667, 0.1815], ["Ga", 0.0, 0.5, 0.2236], ["Ga", 0.1667, 0.8333, 0.2236], ["Ga", 0.0, 0.0, 0.2236], ["Ga", 0.1667, 0.3333, 0.2236], ["Ga", 0.3333, 0.6667, 0.2236], ["Ga", 0.3333, 0.1667, 0.2236], ["Ga", 0.5, 0.5, 0.2236], ["Ga", 0.6667, 0.8333, 0.2236], ["Ga", 0.5, 0.0, 0.2236], ["Ga", 0.6667, 0.3333, 0.2236], ["Ga", 0.8333, 0.6667, 0.2236], ["Ga", 0.8333, 0.1667, 0.2236], ["N", 0.1667, 0.6667, 0.2374], ["N", 0.3333, 1.0, 0.2374], ["N", 0.1667, 0.1667, 0.2374], ["N", 0.3333, 0.5, 0.2374], ["N", 0.5, 0.8333, 0.2374], ["N", 0.5, 0.3333, 0.2374], ["N", 0.6667, 0.6667, 0.2374], ["N", 0.8333, 1.0, 0.2374], ["N", 0.6667, 0.1667, 0.2374], ["N", 0.8333, 0.5, 0.2374], ["N", 0.0, 0.8333, 0.2374], ["N", 1.0, 0.3333, 0.2374], ["H", 0.3333, 1.0, 0.2594], ["H", 0.1667, 0.1667, 0.2594], ["H", 0.3333, 0.5, 0.2594], ["H", 0.5, 0.8333, 0.2594], ["H", 0.6667, 0.6667, 0.2594], ["H", 0.6667, 0.1667, 0.2594], ["H", 0.8333, 0.5, 0.2594], ["H", 0.0, 0.8333, 0.2594], ["H", 1.0, 0.3333, 0.2594], ["O", 0.3411, 0.3363, 0.6902], ["Hf", 0.5106, 0.2859, 0.7649], ["In", 0.8236, 0.7777, 0.7929], ["O", 0.0023, 0.9961, 0.6423], ["O", 0.8249, 0.8321, 0.691], ["O", 0.2436, 0.8204, 0.7481], ["O", 0.4869, 0.4168, 0.7414], ["O", 0.1208, 0.567, 0.814], ["O", 0.3781, 0.2813, 0.8997], ["O", 0.8499, 0.3394, 0.6959], ["O", 0.6482, 0.8047, 0.6427], ["In", 0.2096, 0.1855, 0.7201], ["O", 0.4477, 0.3073, 0.8055], ["In", 0.5353, 0.6143, 0.7522], ["O", 0.942, 0.2136, 0.8632], ["O", 0.0438, 0.5033, 0.8758], ["O", 0.6782, 0.3402, 0.9582], ["O", 0.8545, 0.1263, 0.7431], ["O", 0.1824, 0.9334, 0.9088], ["In", 0.3275, 0.8675, 0.9368], ["Hf", 0.7794, 0.9247, 0.7248], ["O", 0.7057, 0.4344, 0.7814], ["O", 0.6037, 0.713, 0.8955], ["O", 0.3726, 0.8517, 0.6973], ["Hf", 0.7848, 0.7309, 0.8757], ["In", 0.6548, 0.4831, 0.8226], ["O", 0.1724, 0.8536, 0.6451], ["In", 0.2607, 0.1474, 0.82], ["O", 0.3502, 0.554, 0.8458], ["In", 0.1586, 0.4469, 0.7841], ["O", 0.1629, 0.3556, 0.9648], ["O", 0.9779, 0.734, 0.7795], ["O", 0.0603, 0.1699, 0.9208], ["In", 0.4794, 0.7128, 0.8124], ["O", 0.3435, 0.8162, 0.8536], ["O", 0.8405, 0.6672, 0.6447], ["Hf", 0.6751, 0.6662, 0.6688], ["In", 0.6505, 0.1591, 0.9321], ["O", 0.664, 0.831, 0.9575], ["O", 0.9974, 0.6712, 0.6945], ["O", 0.546, 0.1248, 0.7565], ["O", 0.4573, 0.8841, 0.7931], ["O", 0.0423, 0.2053, 0.7004], ["O", 0.1348, 0.2954, 0.753], ["Hf", 0.9874, 0.1151, 0.774], ["O", 0.3528, 0.6999, 0.9625], ["O", 0.6248, 0.5194, 0.8652], ["O", 0.9879, 0.2361, 0.8065], ["O", 0.7726, 0.339, 0.9036], ["In", 0.1264, 0.9172, 0.758], ["O", 0.9709, 0.959, 0.9621], ["Hf", 0.5005, 0.3311, 0.6707], ["O", 0.6048, 0.6311, 0.7995], ["In", 0.9237, 0.5298, 0.7912], ["In", 0.4894, 0.9992, 0.8299], ["O", 0.002, 0.4533, 0.7579], ["O", 0.7269, 0.0312, 0.9078], ["O", 0.1629, 0.4993, 0.7051], ["In", 0.0001, 0.1652, 0.6586], ["O", 0.3086, 0.1836, 0.9598], ["O", 0.9819, 0.5013, 0.9582], ["Hf", 0.2085, 0.6151, 0.8524], ["In", 0.1769, 0.6908, 0.7119], ["In", 0.0139, 0.8547, 0.672], ["O", 0.176, 0.126, 0.8615], ["O", 0.5729, 0.8414, 0.7404], ["O", 0.2987, 0.1316, 0.7546], ["O", 0.1521, 0.8274, 0.9607], ["O", 0.3485, 0.6674, 0.6459], ["O", 0.9894, 0.5039, 0.6428], ["O", 0.8504, 0.6635, 0.9594], ["O", 0.6829, 0.3401, 0.6452], ["O", 0.9933, 0.9894, 0.7409], ["O", 0.8126, 0.15, 0.9607], ["O", 0.6985, 0.1559, 0.8411], ["Hf", 0.2613, 0.3071, 0.938], ["O", 0.3295, 0.4912, 0.9132], ["Hf", 0.9828, 0.3238, 0.7241], ["O", 0.0921, 0.0275, 0.7956], ["O", 0.3788, 0.0872, 0.8448], ["Hf", 0.8574, 0.3459, 0.8651], ["Hf", 0.3336, 0.0941, 0.8871], ["O", 0.8848, 0.6635, 0.9049], ["In", 0.4366, 0.4815, 0.8788], ["O", 0.4816, 0.0535, 0.9013], ["Hf", 0.5101, 0.8287, 0.6706], ["Hf", 0.4581, 0.9251, 0.7512], ["In", 0.2984, 0.489, 0.673], ["Hf", 0.8362, 0.4952, 0.9359], ["O", 0.1695, 0.3428, 0.6421], ["O", 0.8277, 0.446, 0.833], ["O", 0.9005, 0.9056, 0.9074], ["In", 0.553, 0.8839, 0.8838], ["O", 0.3714, 0.1771, 0.6426], ["O", 0.5161, 0.4954, 0.6435], ["O", 0.81, 0.9632, 0.7947], ["O", 0.497, 0.0155, 0.9604], ["O", 0.5092, 0.6603, 0.6908], ["In", 0.3377, 0.002, 0.6706], ["Hf", 0.0078, 0.094, 0.8818], ["Hf", 0.0028, 0.8322, 0.9345], ["O", 0.6785, 0.5009, 0.6874], ["O", 0.4683, 0.5033, 0.9594], ["Hf", 0.4734, 0.6621, 0.9367], ["O", 0.1814, 0.999, 0.6981], ["O", 0.5075, 0.9877, 0.6449], ["In", 0.6856, 0.1636, 0.6718], ["O", 0.8291, 0.706, 0.8353], ["O", 0.3616, 0.5972, 0.7759], ["O", 0.3924, 0.7633, 0.9103], ["O", 0.6824, 0.9857, 0.6915], ["O", 0.5165, 0.175, 0.6904], ["Hf", 0.8347, 0.0052, 0.9403], ["O", 0.7469, 0.7573, 0.7489], ["Hf", 0.8618, 0.5023, 0.6707], ["O", 0.6072, 0.8874, 0.8402], ["O", 0.8294, 0.1657, 0.642], ["O", 0.8565, 0.9419, 0.8565], ["Hf", 0.8152, 0.0665, 0.8312]]}, "definitions": "The barrier for holes is the channel's valence edge less the insulator's, and that for electrons is the insulator's conduction edge less the channel's. By our own rule, the glass's valence edge passes over one filled level for every 20 anions, which in oxides usually puts it 0.2 to 0.7 eV under the highest, and with nitrogen can put it further. Its conduction edge passes over up to as many empty levels that are spread over fewer than ten atoms.", "run_times": ["r²SCAN and HSE06 on the channel's crystal (4 atoms): 11 s on 16 vCPUs (Intel Xeon).", "melt, quench and vibrations of the glass with PET-MAD, 6 runs (110 atoms): 1,872 to 2,342 s each on 4 vCPUs (AMD EPYC).", "r²SCAN relaxation of the glass in the DFT code, 6 runs (110 atoms): 226 to 699 s each on 16 vCPUs (Intel Xeon).", "levels of the glass in the DFT code, once with HSE06 and twice with dielectric-dependent PBE0, 6 runs (110 atoms): 588 to 1,916 s each on 16 vCPUs (AMD EPYC, Intel Xeon).", "melt and quench of the insulator on the channel with PET-MAD, 10 runs (287 atoms): 1,020 to 1,874 s each on 16 vCPUs (AMD EPYC, Intel Xeon).", "r²SCAN relaxation of the stack in the DFT code, 10 runs (377 atoms): 454 to 1,909 s each on 16 vCPUs (Intel Xeon)."]}